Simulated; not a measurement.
{"formula": "Ag3(SO4)F", "space_group": "P-43m", "property": "Seebeck coefficient against doping and temperature", "of": {"carriers": "holes"}, "method": {"name": "Boltzmann equation at a constant relaxation time, on HSE06's bands with spin–orbit coupling, as our own script fitted them to its levels and r²SCAN's", "program": "The DFT code and BoltzTraP2 26.3.1", "known_error": "In our only tests with gaps over 1 eV in r²SCAN, on three oxides and TiCoSb, whose gaps reach 2.2 eV, it fell short of all 14 measured coefficients, typically by a third."}, "notes": ["BoltzTraP2 interpolated the bands from 62 k-points that symmetry leaves distinct, and misses further points near the edges by about 1 meV.", "Each mass is that of one parabolic band with as many holes and the same conductivity or Seebeck coefficient.", "While one sign of carrier conducts, the coefficient depends on how the relaxation time changes with energy, and not on its length. The second set of values has scattering in proportion to the density of states, which in doped crystals missed measurements by more, nearly always falling short, and sometimes had the wrong sign.", "Doping only moves the Fermi level in the static crystal's bands, which is crude at 10²¹ per cm³. Phonon drag and polarons are left out, and whether the crystal can be so doped or so heated isn't calculated.", "The remaining notes are on the crystal's structure and ground state.", "r²SCAN puts Cu's and Ag's filled d levels too high, so such a compound's gap is typically 0.8 to 1.5 eV too narrow, and can close."], "caution": "Some of these results are doubtful; see the notes after them.", "structure": {"cell": {"a": 4.995}, "sites": [["Ag", "3c", 0, 0.5, 0.5], ["S", "1a", 0, 0, 0], ["O", "4e", 0.1717, 0.1717, 0.1717], ["F", "1b", 0.5, 0.5, 0.5]], "relaxed_in": "r²SCAN", "starting_structure": "a calculated one, made by putting other elements into a structure from the Materials Project or the Crystallography Open Database and relaxing it with the learned potential PET-OMat"}, "values": {"net_doping_per_cm3": [1e+18, 1e+19, 1e+20, 1e+21], "seebeck_coefficient_microvolt_per_K": {"300 K": [625, 427, 235, 87], "600 K": [736, 538, 342, 171], "900 K": [811, 612, 416, 231]}, "seebeck_coefficient_with_scattering_by_density_of_states_microvolt_per_K": {"300 K": [565, 367, 178, 27], "600 K": [655, 457, 261, 83], "900 K": [718, 520, 323, 136]}, "conductivity_over_relaxation_time_1e18_per_ohm_m_s": {"300 K": [0.019, 0.19, 1.9, 15], "600 K": [0.015, 0.15, 1.5, 13], "900 K": [0.012, 0.12, 1.1, 10]}, "fermi_level_below_the_valence_band_top_eV": {"300 K": [-0.12, -0.06, 0.0, 0.11], "600 K": [-0.31, -0.19, -0.07, 0.07], "900 K": [-0.54, -0.36, -0.18, 0.02]}, "conductivity_mass_in_electron_masses": {"300 K": [1.5, 1.5, 1.5, 1.8], "600 K": [1.9, 1.9, 1.9, 2.2], "900 K": [2.4, 2.4, 2.5, 2.7]}, "seebeck_mass_in_electron_masses": {"300 K": [2.8, 2.8, 2.8, 3.1], "600 K": [3.3, 3.3, 3.3, 3.7], "900 K": [3.9, 3.9, 3.9, 4.2]}, "highest_power_factor_over_relaxation_time_1e10_W_per_m_K2_s": {"300 K": 13, "600 K": 37, "900 K": 56}, "doping_at_that_power_factor_per_cm3": {"300 K": 4e+20, "600 K": 1e+21, "900 K": 1e+21}, "seebeck_coefficient_at_that_power_factor_microvolt_per_K": {"300 K": 138, "600 K": 171, "900 K": 231}, "gap_of_these_bands_eV": 2.55}, "ground_state": {"method": "r²SCAN", "program": "dft", "energy_above_hull_meV_per_atom": 7, "magnetic_order": "none"}, "notes_on_the_results": {"notes": ["The bands are r²SCAN's, corrected by a fit to HSE06's own levels at 46 k-points. Near the edges the fit misses a point that is left out of it by about 1 meV, on average.", "The bands have a gap of 2.55 eV, against a gap of 1.19 eV in r²SCAN with spin–orbit coupling.", "Within 0.3 eV of their top, the valence bands have maxima at M (3 valleys), at M (3 valleys, 0.22 eV lower) and at M (3 valleys, 0.26 eV lower). Valleys with a barrier of under 15 meV between them count as one.", "The highest power factor is sought among the dopings of 10¹⁷ to 10²¹ per cm³ that give the coefficient the carriers' own sign, and leave the Fermi level within 0.5 eV of the gap. At 600 and 900 K it is still rising at one of those limits."]}, "run_times": {"this_property": ["r²SCAN+SOC single point with band energies, 2 runs (9 atoms, 5×5×5 k-mesh): 8 s (bands at 28 k-points) and 15 s (bands at 66 k-points) on 16 vCPUs (AMD EPYC).", "r²SCAN+SOC single point with band energies, 2 runs (9 atoms, 5×5×5 k-mesh): 10 s (bands at 6 k-points) and 20 s (bands at 8 k-points) on 4 vCPUs (Intel Xeon).", "Gaussian-process model of a hybrid's correction to the bands, 3 runs: 1 to 2 s each on 4 vCPUs (AMD EPYC), summing to 5 s.", "HSE06+SOC single point with band energies, 2 runs (9 atoms, 32 k-points, light settings): 54 s (bands at 22 k-points) and 62 s (bands at 18 k-points) on 16 vCPUs.", "BoltzTraP2, band interpolation and Boltzmann transport (9 atoms, 16 bands, 62 irreducible k-points): 6 s on 4 vCPUs (AMD EPYC).", "BoltzTraP2, band interpolation and search for valleys (9 atoms, 16 bands, 62 irreducible k-points): 2 s on 4 vCPUs (AMD EPYC).", "Together these used 40 vCPU-minutes."]}}